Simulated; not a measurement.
{"property": "core-level binding energies and their shifts (XPS)", "surface": "amorphous SiO₂ with 4.1 OH per nm²", "species": "Mo(NMe2)4 (tetrakis(dimethylamido)molybdenum), adsorbed whole. No atom of it is within bonding distance of the surface. It accepts 2 hydrogen bonds.", "structure_from": "r²SCAN+rVV10 in our DFT code relaxed it, after a search with a learned potential. It's the lowest structure found in which the adsorbate stays whole, but the search also met a lower product of a reaction. In that functional it lies at -1.38 eV from the clean slab and the free adsorbate.", "series": ["Core levels after adsorption of compounds of Mo on amorphous SiO₂ with 4.1 OH per nm², changing the ligands", "Core levels after adsorption of the compounds M(NMe2)4 on amorphous SiO₂ with 4.1 OH per nm², changing the central atom M", "Core levels after adsorption of Mo(NMe2)4 on hydroxylated amorphous oxides, changing the oxide", "Core levels after adsorption of Mo(NMe2)4 on the metals, nitrides and oxides that meet in selective deposition, changing the surface", "Core levels after adsorption of Mo(NMe2)4 on amorphous SiO₂, changing how the surface is ended"], "slab": "The slab was cut from a glass that the learned potential PET-MAD-S 1.6 quenched from the melt, and that r²SCAN+rVV10 relaxed to zero stress. Its lower part is held, and the cut bonds there are capped with H or OH. That potential chose which silanols to condense, and annealed the top, and r²SCAN+rVV10 then chose among several forms. Here its cell has 60 O, 29 Si, 36 H, Mo, 8 C and 4 N in all, on 1.45 nm², which makes 0.69 of the added species per nm². This is one patch of 1.5 nm² of one glass, whose sites differ from each other and from other patches'. It has strained small rings, and hollows about 5 Å deep. The clean face is metastable, as a rearranged form of a slab of 101 atoms lies about 1.6 eV lower in r²SCAN+rVV10.", "definition": "A binding energy is the energy that takes one electron out of that atom's core shell, with the other electrons relaxed and the nuclei held, as in the main line of an X-ray photoelectron spectrum (XPS). It counts from the clean face's vacuum level, with the substrate's own lines held where they are on the clean face, as spectra are aligned in practice. A measured spectrum counts from the sample's Fermi level, and so lies several eV lower, so it's the distances between the lines here, the substrate's included, that compare with one. A shift is this line less the other, so that a positive one is a higher binding energy. Its initial-state part is the change in the depth of the shell's Kohn–Sham level without a hole, and its final-state part is the rest, which is negative where the hole is better screened. Satellites, multiplets and vibrations are left out.", "method": "Plane-wave PAW DFT in VASP 6.6.1, in r²SCAN, HSE06 and PBEsol, all on that one structure, with a cutoff of 450 eV, real-space projectors, Gaussian smearing of 0.05 eV, the Γ point, and the Coulomb kernel cut off across the vacuum. The PAW files are O, Si_GW, H, Mo_sv, C and N_GW. Each energy is the difference of two self-consistent total energies, with and without the hole (ΔSCF). The hole is spherical and has no spin, and the rest of the core is frozen. The runs have no spin. The electron leaves the slab. Our own classical correction turns the thin slab, with a hole in every cell, into a thick solid with one hole. It treats the hole as a charge in a layered dielectric (after Komsa and Pasquarello, Phys. Rev. Lett. 110, 095505, 2013), whose permittivity is the slab's own answer to a field in r²SCAN. With a hole the bands' fillings are held, with few or no empty bands, so VASP's warnings of too few bands and of their order are expected. The energy is minimised until a step gains under 3 meV, or for at most 16 steps (twice, if those still gain over 30), in PBEsol from the ground state's orbitals, and then in each other functional from the last one's. That aims at the state which grows out of the ground state, though where the hole pulls an empty level down, electrons can drift into it. Charges are Bader's, from critic2, and count the hole's own. They're only a rough guide to a shift, since a hole makes its atom's basin swell, and the border between two atoms of one element moves easily. So a species' gain of Bader electrons overstates what the hole draws from the slab, most of all where its atom is bonded to the surface. A bond here is a distance within about 0.4 Å of the sum of two covalent radii.", "scale": "", "known_errors": "Our lab check was on OH, water and small molecules on oxides, half of them on TiO₂. r²SCAN missed 14 measured shifts between two lines of one element in one sample by 0.30 eV on average, or 11% of their mean size (HSE06 by 0.31 eV and PBEsol by 0.29 eV), and by 1.1 at most, and had the right sign in 14 of the 14 of 0.2 eV or more. It missed 4 distances between lines of unlike elements by 0.34 eV on average, or 0.16% (HSE06 by 0.26 eV and PBEsol by 0.53 eV), and by 0.5 at most. That met our own marks. It had no case like this one, with such a species on this sort of substrate, so these values' errors may be larger. A transition metal's own line in a compound is less sure: r²SCAN missed 6 measured shifts of Ti, Cr, Fe and Co between gases by 0.45 eV on average, or 18% (HSE06 by 0.30 eV). The scale of Mo is set in a metallic crystal, and carries over to other materials less well. On such scales r²SCAN's binding energies of gases were off from measurements by -0.1 to +0.1 eV for Sn, -1.2 to -0.3 eV for Ti, -1.1 to -0.3 eV for Cr, +0.3 to +0.4 eV for Fe and +0.2 to +0.9 eV for Co (at most 0.3%), and no other element was tested. A distance between such a line and another element's has that error too, and shifts between like compounds should be surer. On the molecules by which we chose the PAW files, r²SCAN's shifts differed on average from those of all-electron PySCF, whose whole core relaxes, by 0.17 eV for Mo (3%; 4 molecules; 0.04 eV in the final-state part alone), 0.04 eV for N (1%; 8 molecules; 0.02 eV in the final-state part alone), 0.05 eV for C (1%; 10 molecules; 0.03 eV in the final-state part alone), 0.03 eV for O (2%; 8 molecules; 0.05 eV in the final-state part alone) and 0.18 eV for Si (7%; 6 molecules; 0.11 eV in the final-state part alone). In tests on a few insulators and semiconductors, a line moved by 0.03 eV on average and 0.16 at most with the holes twice as far apart, at the same coverage (21 holes, in PBEsol); by 0.03 eV on average and 0.10 at most with a thicker slab (9 holes, in PBEsol); by 0.01 eV on average and 0.08 at most with a finer k-mesh (15 holes, in PBEsol); by 0.03 eV on average and 0.13 at most with a cutoff of 600 eV and exact projectors (9 holes, in r²SCAN). Between our thin slabs of one compound, the distance of the substrate's own lines from each other varies by up to about 0.4 eV (0.7 in SrTiO₃). No shift of a surface species from a free molecule was checked against measurements, and such a one also has the error of the face's vacuum level. The lines are for this coverage, and include the field of the species in the other cells. In three PBEsol tests outside metals, a quarter of the coverage moved a line by 0.14 to 0.37 eV, or 14 to 27% of the species' change to the vacuum level. A line also depends on its structure: bonds 0.02 Å shorter moved one molecule's Hf 4f by 0.22 eV.", "substrate": {"about": "Its own lines are of a hole on one atom near the clean slab's middle, which is only 5 Å under its outermost atoms, moved by their initial-state shifts to the mean of that element's atoms there.", "binding_energy_eV": {"Si 2p3/2": {"r²SCAN": 108.86, "HSE06": 108.91, "PBEsol": 108.59}, "O 1s": {"r²SCAN": 538.2, "HSE06": 538.17, "PBEsol": 538.16}}, "standard_deviation_of_those_atoms'_levels_in_r²SCAN_eV": {"Si": 0.18, "O": 0.16}, "electronic_permittivity_in_the_slab's_middle_in_r²SCAN": 2.3, "change_of_the_vacuum_level_from_the_clean_face's_in_r²SCAN_eV": -0.83}, "lines": [{"line": "Mo 3d5/2", "atom": "Mo1", "which_is": "Mo in Mo(NMe2)4 (which has no bond to the surface), bonded to 4 N", "atoms_like_it_with_itself": 1, "bond_lengths_ang": {"N": [1.91, 1.92, 1.98, 1.99]}, "height_over_the_clean_face's_outermost_heavy_atom_ang": 1.9, "binding_energy_eV": {"r²SCAN": 234.18, "HSE06": 234.71, "PBEsol": 233.91}, "shifts": [{"from": "free Mo(NMe2)4's Mo bonded to 4 N", "eV": {"r²SCAN": 0.68, "HSE06": 0.69, "PBEsol": 0.64}, "initial-state_part_in_r²SCAN_eV": 1.28, "final-state_part_in_r²SCAN_eV": -0.6}], "in_r²SCAN": {"bader_charge_without_and_with_the_hole_e": [1.8, 1.59], "species'_gain_of_bader_electrons_with_the_hole": 0.08, "correction_for_the_hole's_images_already_included_eV": 2.57}}, {"line": "N 1s", "atom": "N2", "which_is": "N in Mo(NMe2)4 (which has no bond to the surface), bonded to 2 C and Mo", "atoms_like_it_with_itself": 4, "bond_lengths_ang": {"C": [1.46, 1.46], "Mo": [1.91]}, "height_over_the_clean_face's_outermost_heavy_atom_ang": 1.8, "binding_energy_eV": {"r²SCAN": 403.65, "HSE06": 403.69, "PBEsol": 403.81}, "shifts": [{"from": "free Mo(NMe2)4's N bonded to 2 C and Mo", "eV": {"r²SCAN": 0.58, "HSE06": 0.55, "PBEsol": 0.55}, "initial-state_part_in_r²SCAN_eV": 1.23, "final-state_part_in_r²SCAN_eV": -0.65}], "in_r²SCAN": {"bader_charge_without_and_with_the_hole_e": [-1.17, -1.15], "species'_gain_of_bader_electrons_with_the_hole": 0.07, "range_of_the_like_atoms'_initial-state_shifts_from_this_one_eV": [-0.04, 0.06], "correction_for_the_hole's_images_already_included_eV": 2.55}}, {"line": "C 1s", "atom": "C3", "which_is": "C in Mo(NMe2)4 (which has no bond to the surface), bonded to 3 H and N", "atoms_like_it_with_itself": 8, "bond_lengths_ang": {"H": [1.09, 1.1, 1.1], "N": [1.47]}, "height_over_the_clean_face's_outermost_heavy_atom_ang": 0.3, "binding_energy_eV": {"r²SCAN": 290.87, "HSE06": 290.93, "PBEsol": 290.78}, "shifts": [{"from": "free Mo(NMe2)4's C bonded to 3 H and N", "eV": {"r²SCAN": 0.3, "HSE06": 0.3, "PBEsol": 0.23}, "initial-state_part_in_r²SCAN_eV": 0.92, "final-state_part_in_r²SCAN_eV": -0.62}], "in_r²SCAN": {"bader_charge_without_and_with_the_hole_e": [0.33, -0.77], "species'_gain_of_bader_electrons_with_the_hole": 0.06, "range_of_the_like_atoms'_initial-state_shifts_from_this_one_eV": [-0.21, 0.16], "correction_for_the_hole's_images_already_included_eV": 2.47}}], "agreement_of_the_functionals": {"shifts_whose_sign_they_agree_on": 3, "shifts_whose_sign_they_disagree_on": 0, "their_mean_span": "0.05 eV, or 10% of the shifts' mean size"}, "structure": {"about": "In Å, with z along the outward normal. The atoms with lines are numbered, and the rest of the species and the slab's nearest atoms follow.", "cell_ang": [[12.048, 0.0, 0.0], [-0.184, 12.041, 0.0], [0.0, 0.0, 26.0]], "atoms": ["Mo1 0.00 0.00 0.00", "N2 1.51 -1.17 -0.11", "C3 1.30 2.20 -1.58", "C -2.00 -2.10 0.82", "N -1.77 -0.89 0.03", "C -2.93 0.00 0.07", "H -2.86 -2.66 0.43", "H -2.22 -1.86 1.87", "H -1.13 -2.74 0.78", "H -2.68 0.96 -0.40", "H -3.24 0.20 1.11", "H -3.78 -0.43 -0.46", "C 0.59 0.26 2.92", "N 0.14 0.90 1.69", "C -0.40 2.23 1.94", "H 0.95 -0.75 2.70", "H -0.21 0.20 3.66", "H 1.42 0.83 3.37", "H 0.39 2.90 2.30", "H -0.80 2.65 1.01", "H -1.20 2.21 2.69", "C 0.30 0.34 -2.80", "N 0.25 1.17 -1.59", "H 1.32 0.22 -3.16", "H -0.12 -0.65 -2.60", "H -0.31 0.78 -3.59", "H 2.30 1.75 -1.62", "H 1.21 2.81 -0.68", "H 1.21 2.86 -2.45", "C 2.85 -0.80 0.35", "C 1.53 -2.39 -0.90", "H 2.81 0.15 0.89", "H 3.55 -0.71 -0.48", "H 3.24 -1.57 1.03", "H 0.54 -2.62 -1.29", "H 1.87 -3.24 -0.29", "H 2.23 -2.31 -1.75", "H -1.08 2.01 -1.88", "H -1.85 -1.58 -1.50", "O -1.84 -2.16 -2.32", "H -3.71 2.13 -2.23", "O 0.72 1.83 -5.53", "O 0.95 4.43 -4.41", "O -1.91 2.55 -2.19", "O -5.85 0.02 -1.93", "H -5.52 0.93 -2.05", "O 3.55 7.90 -3.17", "O -2.35 -0.97 -4.67", "Si 0.28 0.54 -6.45", "O 0.93 -0.85 -5.88", "O -1.32 3.33 -4.71", "O -0.84 4.98 -2.66", "O -1.34 0.50 -6.51", "Si 0.16 3.36 -5.37", "O -4.32 -1.78 -3.25", "O -4.63 2.28 -2.51", "Si -2.78 -2.12 -3.61", "O 1.75 8.86 -4.83", "Si -1.84 3.80 -3.21", "Si 2.35 7.51 -4.15", "Si 0.14 5.69 -3.74"]}, "run_times": ["the ground state of a slab in VASP, in PBEsol and then r²SCAN and then HSE06, with its answer to a field (138 atoms): 2,071 s on 16 vCPUs (AMD EPYC).", "a core hole of a slab in VASP, in PBEsol and then r²SCAN and then HSE06, 3 runs (138 atoms): 777 to 931 s each on 16 vCPUs (AMD EPYC)."]}